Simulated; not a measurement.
{"formula": "CuGa12Al6", "space_group": "R-3", "property": "optical response and colour of a metal", "method": {"name": "r²SCAN", "program": "dft", "known_error": "In our tests on 21 metals, its reflectance near 633 nm missed the measured one by 4 percentage points in the median, but by 19 to 28 in copper, TiN and AuAl₂, and in an earlier test by 38 in VN."}, "notes": ["The spectrum is that of independent particles, without local fields or spin–orbit coupling. The free electrons' damping isn't calculated, but taken as 0.1 eV. The transitions between bands are smeared by 0.1 eV, and their lifetimes, which would smooth peaks and dips, are left out.", "A reflectance is a flat surface's at normal incidence, and the colour is that of its mirror reflection in daylight. They and ε are means over polarisations. The film is free-standing and has that mean ε, and the sunlight is AM1.5G. The sphere is far smaller than the wavelength, and a value for a range is a mean over photon energy.", "The lowest plasmon is taken as the first energy at which ε₁ rises through zero with an ε₂ under 2, or under 5 if that zero is sharp. The strongest peak of energy loss can lie far higher. Over 8 eV ε₁ often grazes zero, so the plasmon can be many eV wide, and another zero could have counted. Its energy hasn't been tested against measurement."], "caution": "The crystal's structure or ground state is in some doubt; see the notes after the results.", "values": {"unscreened_plasma_energy_of_free_electrons_eV": 5.43, "polarisation_of_plasmon_and_onset": "none, as they are those of the mean ε", "lowest_plasmon_eV": 14.2, "interband_onset_eV": null, "reflectance_percent": {"450 nm": 80, "550 nm": 80, "633 nm": 81, "650 nm": 82}, "permittivity_at_633_nm": {"ε1": -35, "ε2": 30}, "interband_ε2": {"0.5 eV": 229, "0.75 eV": 128, "1 eV": 93, "1.25 eV": 75, "1.5 eV": 51, "2 eV": 29, "3 eV": 12, "5 eV": 3.2}, "plasmonic_quality_−ε1/ε2_at_633_nm": 1.1, "colour_CIELAB": {"L*": 92, "a*": 0, "b*": 0, "C*": 0}, "sunlight_absorbed_by_an_opaque_piece_percent": 18, "daylight_through_a_10_nm_film_percent": 11, "width_of_hyperbolic_range_eV": 0.0, "absorption_of_a_small_sphere_in_water_um2_per_um3": {"400 to 700 nm": 6.0, "700 to 1350 nm": 1.5}, "mean_interband_ε2_from_800_to_2500_nm": 104}, "structure": {"cell": {"a": 9.828, "c": 12.327}, "sites": [["Cu", "3a", 0, 0, 0], ["Ga", "18f", 0.1319, 0.1751, 0.833], ["Ga", "18f", 0.0874, 0.836, 0.4298], ["Al", "18f", -0.0074, 0.4541, 0.6846]], "relaxed_in": "r²SCAN", "starting_structure": "a calculated one from the Alexandria database"}, "ground_state": {"method": "r²SCAN", "program": "dft", "energy_above_hull_meV_per_atom": 145, "magnetic_order": "none"}, "notes_on_the_results": {"notes": ["The free electrons' plasma energy is 5.43 eV (5.4 across c and 5.5 along c). With the transitions between bands, the lowest plasmon lies at 14.20 eV, where the mean ε₁ rises through zero and ε₂, with the free electrons' part, is 0.13.", "The mean ε₂ of the transitions between bands is already over 1 at 0.3 eV, the lowest energy that is looked at, so no onset is given. A clear window, in which it stays under 1 just above the plasmon, is looked for only where the plasmon lies under 5 eV.", "At 633 nm, depending on the polarisation, it reflects 80% across c and 85% along c, a contrast of 6 points by the unrounded values.", "The absorption of a small sphere of it in water has no strong, clear peak between 0.5 and 5 eV, but rises to 54 μm² per μm³ by 5 eV. The sphere's plasmon needs ε₁ near −3.5 and a small ε₂.", "The remaining notes are on the crystal's structure and ground state.", "The crystal's relaxation moved far from the starting structure."]}, "run_times": {"this_property": ["r²SCAN single point with independent-particle optics (19 atoms, 196 k-points, 98-point k-mesh for the optics, 201 bands, k·p interpolation between the k-points): 48 s on 16 vCPUs (Intel Xeon)."]}}